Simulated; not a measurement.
{"material": "amorphous In₅₇Zn₄₃ oxide", "family": "amorphous oxide semiconductors", "design": {"base": "In", "second": "Zn", "second_percent": 43, "third": null, "third_percent": 0, "fourth": null, "fourth_percent": 0}, "nominal_atomic_percent": {"In": 24.95, "O": 56.24, "Zn": 18.82}, "method": "One cell of this glass, which learned potentials quenched from the melt and DFT then relaxed. One cell's values scatter about the glass's. Springs kept the hot anions from pairing. So fast a quench leaves more disorder than a real glass has, and the composition may really crystallise or unmix. VASP then calculated the cells in r²SCAN+rVV10 at one k-point, without spin. A cell counts as relaxed if no force is over 0.15 eV/Å. A learned potential proposes how the ions follow a strain or a field, and directions in which it slides are pinned. That can leave one cell's modulus a fifth too high. The moduli are Voigt's averages, an upper bound. Neighbours are counted within 1.32 times the cation's usual distance to its three nearest anions, and their means are over the cations. The mean bond length averages each kind of bond's median. The formation energy is from the elements' crystals and molecules, whose runs had their own cutoff and k-meshes, with no correction. The electrons' responses are plain r²SCAN's. ε∞ is from our DFT code, by perturbation theory on a 3×3×3 mesh, with the cells as VASP had relaxed them. The ions' part of κ is VASP's, with Born charges from a finite field at one k-point. The spectrum is VASP's, of independent electrons on a 3×3×3 mesh, with the empty bands raised by HSE06's shift. Tauc's line is fitted where α is 30,000 to 200,000 per cm, and no gap is given where it ends well below the cells' lowest transitions. The index is at 633 nm, from our DFT code's ε∞, with that spectrum's dispersion.", "check_against_measurements": {"summary": "Against measurements on dense films and bulk glasses of oxides and oxynitrides, this method's mean error, and its root-mean-square error in a change, were: density 1% low and 5% (45 cases); Young's modulus 18% low and 21% (29 cases); index 1% high and 3% (34 cases); dielectric constant κ 3% low and 37% (76 cases); Tauc gap 13% low and 23% (31 cases, and 1 with no value). Over amorphous materials of all sorts, they were 1% high and 2% for 50 bond lengths, and 1% high and 13% for 53 coordination numbers. No formation energy or thermal conductivity was compared. Those cases had ε∞ from VASP's finite field at one k-point, so the index and κ with our DFT code's ε∞ haven't been compared with measurements.", "properties": {"density": {"bar": "met", "least_change_taken_as_resolved": "12%"}, "Young's modulus": {"bar": "missed, with an error in a change of 21% (23% among films), against a bar of 11% and 64% for predicting no change", "least_change_taken_as_resolved": "26%"}, "refractive index": {"bar": "missed, with an error in a change of 4.1% among films, against a bar of 3.5% and 19% for predicting no change", "least_change_taken_as_resolved": "7%"}, "dielectric constant κ": {"bar": "missed, with an error in a change of 37% (45% among films), against a bar of 15% and 90% for predicting no change", "least_change_taken_as_resolved": "57%"}, "mean bond length": {"bar": "missed, with an error in a change of 2.7% among films, against a bar of 2% and 22% for predicting no change", "least_change_taken_as_resolved": "4%"}, "mean coordination number": {"bar": "missed, with an error in a change of 13% (15% among films), against a bar of 10% and 69% for predicting no change", "least_change_taken_as_resolved": "17%"}}}, "atoms_in_the_cell": {"In": 24, "O": 55, "Zn": 19}, "density_g_per_cm3": 6.379, "youngs_modulus_gpa": 96.285, "mean_coordination": 4.93, "mean_bond_length_angstrom": 2.098, "formation_energy_ev_per_atom": -1.674, "static_dielectric_constant": 14.572, "refractive_index": 2.223, "bulk_modulus_gpa": 105.077, "shear_modulus_gpa": 35.733, "electronic_dielectric_constant": 4.517, "hse06_gap_between_levels_at_gamma_ev": 2.098, "failures": [], "structure_from_the_learned_potential": {"cubic_cell_side_angstrom": 10.853, "positions_angstrom": {"In": [[5.196, 5.697, 2.302], [2.236, 5.468, 3.818], [8.094, 6.994, 8.469], [8.135, 5.106, 3.101], [7.519, 4.061, 6.414], [7.297, 1.541, 8.331], [1.348, 0.18, 4.436], [0.489, 7.612, 9.466], [4.855, 0.088, 10.695], [3.151, 8.351, 2.207], [6.839, 0.591, 5.118], [6.807, 4.766, 10.238], [10.264, 0.896, 9.567], [10.25, 6.009, 6.096], [3.137, 5.277, 10.53], [7.693, 8.291, 4.582], [2.207, 2.329, 9.303], [6.944, 2.169, 1.466], [9.42, 9.412, 6.76], [8.634, 7.426, 0.902], [9.23, 0.009, 2.81], [1.657, 10.332, 7.643], [0.897, 2.515, 1.645], [5.655, 7.741, 10.64]], "O": [[4.885, 1.388, 1.553], [4.869, 9.172, 9.298], [3.813, 4.186, 3.15], [8.165, 8.895, 2.483], [0.786, 4.355, 2.686], [2.161, 1.556, 3.024], [2.589, 3.261, 0.259], [9.71, 7.685, 5.023], [3.14, 9.864, 3.652], [5.519, 4.622, 5.891], [0.453, 2.226, 5.403], [8.867, 5.762, 10.103], [7.999, 2.048, 6.198], [6.416, 3.504, 8.369], [6.789, 0.859, 10.368], [6.101, 6.368, 9.048], [3.012, 10.722, 6.137], [8.591, 10.281, 4.958], [10.605, 7.981, 0.518], [3.278, 2.813, 7.382], [5.16, 9.306, 1.222], [0.363, 10.12, 6.062], [5.922, 0.336, 7.168], [4.65, 7.907, 6.474], [7.501, 8.372, 6.891], [9.583, 10.84, 0.576], [3.93, 6.864, 0.833], [9.983, 1.979, 2.706], [3.434, 5.352, 8.495], [0.209, 9.87, 2.976], [5.003, 4.373, 0.464], [4.954, 1.587, 4.747], [2.367, 9.637, 0.779], [3.293, 0.555, 9.376], [6.795, 6.47, 4.06], [9.121, 4.478, 4.845], [6.543, 3.805, 2.929], [6.79, 6.369, 1.138], [0.21, 2.599, 10.524], [1.45, 7.127, 2.779], [8.753, 10.714, 8.386], [7.244, 0.726, 2.892], [3.993, 6.815, 3.738], [1.3, 5.136, 5.708], [0.832, 1.492, 7.989], [2.244, 8.237, 8.401], [9.189, 2.574, 8.579], [7.675, 8.41, 10.14], [0.585, 9.947, 9.43], [5.926, 9.553, 4.456], [1.132, 5.821, 10.451], [10.132, 7.595, 7.789], [9.601, 6.309, 2.399], [8.743, 5.351, 7.336], [8.072, 3.494, 0.456]], "Zn": [[3.658, 7.083, 7.847], [4.095, 9.29, 5.216], [4.238, 1.246, 6.666], [0.431, 5.993, 1.393], [8.106, 10.218, 10.307], [2.854, 9.38, 9.849], [1.764, 3.293, 6.307], [0.444, 9.771, 0.876], [6.384, 9.801, 2.536], [9.996, 2.028, 6.825], [10.667, 7.992, 3.391], [3.969, 3.057, 1.558], [10.435, 3.297, 4.029], [9.609, 3.923, 10.026], [5.184, 3.432, 4.349], [5.257, 6.511, 5.273], [5.851, 9.22, 7.568], [4.716, 4.195, 7.706], [3.945, 0.749, 3.186]]}}, "structure_relaxed_by_dft": {"cubic_cell_side_angstrom": 10.829, "positions_angstrom": {"In": [[5.191, 5.68, 2.309], [2.228, 5.462, 3.809], [8.065, 6.988, 8.444], [8.128, 5.073, 3.09], [7.505, 4.048, 6.402], [7.283, 1.534, 8.313], [1.355, 0.178, 4.424], [0.483, 7.593, 9.447], [4.835, 0.098, 10.672], [3.142, 8.337, 2.205], [6.824, 0.591, 5.101], [6.79, 4.755, 10.216], [10.244, 0.901, 9.542], [10.228, 5.994, 6.089], [3.128, 5.261, 10.514], [7.678, 8.267, 4.565], [2.209, 2.337, 9.272], [6.94, 2.167, 1.463], [9.402, 9.394, 6.741], [8.615, 7.409, 0.899], [9.212, 0.014, 2.808], [1.661, 10.304, 7.632], [0.889, 2.512, 1.634], [5.63, 7.725, 10.617]], "O": [[4.886, 1.382, 1.55], [4.853, 9.158, 9.279], [3.795, 4.182, 3.145], [8.15, 8.875, 2.472], [0.79, 4.346, 2.676], [2.161, 1.537, 2.981], [2.574, 3.255, 0.259], [9.686, 7.661, 5.011], [3.131, 9.839, 3.646], [5.507, 4.608, 5.891], [0.475, 2.197, 5.376], [8.85, 5.769, 10.079], [7.985, 2.04, 6.179], [6.401, 3.489, 8.366], [6.775, 0.867, 10.349], [6.065, 6.353, 9.015], [3.009, 10.692, 6.125], [8.582, 10.268, 4.946], [10.581, 7.974, 0.519], [3.274, 2.803, 7.369], [5.136, 9.289, 1.215], [0.369, 10.093, 6.049], [5.918, 0.335, 7.15], [4.651, 7.888, 6.467], [7.485, 8.352, 6.866], [9.559, 0.008, 0.579], [3.91, 6.849, 0.834], [9.948, 1.986, 2.693], [3.396, 5.324, 8.477], [0.213, 9.854, 2.974], [4.993, 4.356, 0.46], [4.941, 1.579, 4.744], [2.37, 9.633, 0.781], [3.279, 0.559, 9.351], [6.787, 6.44, 4.044], [9.105, 4.464, 4.847], [6.523, 3.791, 2.925], [6.764, 6.366, 1.123], [0.205, 2.604, 10.496], [1.449, 7.111, 2.765], [8.732, 10.693, 8.365], [7.225, 0.726, 2.89], [3.986, 6.81, 3.735], [1.297, 5.119, 5.696], [0.832, 1.491, 7.962], [2.237, 8.212, 8.378], [9.165, 2.58, 8.557], [7.648, 8.388, 10.11], [0.574, 9.922, 9.412], [5.918, 9.526, 4.445], [1.123, 5.798, 10.412], [10.107, 7.581, 7.77], [9.579, 6.287, 2.392], [8.713, 5.345, 7.327], [8.07, 3.516, 0.485]], "Zn": [[3.666, 7.06, 7.841], [4.088, 9.256, 5.205], [4.232, 1.237, 6.666], [0.428, 5.977, 1.381], [8.086, 10.192, 10.291], [2.85, 9.344, 9.832], [1.765, 3.283, 6.291], [0.444, 9.766, 0.88], [6.364, 9.782, 2.522], [9.976, 2.011, 6.796], [10.638, 7.972, 3.371], [3.948, 3.037, 1.564], [10.421, 3.292, 4.028], [9.591, 3.931, 10.004], [5.162, 3.423, 4.348], [5.254, 6.491, 5.27], [5.836, 9.203, 7.55], [4.706, 4.185, 7.705], [3.954, 0.741, 3.184]]}}, "run_times": ["melt and quench on the learned potential PET-MAD-S 1.6, 2 runs (98 atoms): 2,849 to 3,871 s each on 16 vCPUs (AMD EPYC).", "r²SCAN response to a field in our DFT code, 4 runs (96 to 103 atoms): 30 to 36 s each on one H100."]}